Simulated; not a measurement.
{"material": "HfO2 with Ba on 6.25% of the cation sites and compensating vacancies on 3.12% of the O sites, as a (001) film at +2% biaxial strain", "wanted": "its permittivity, stiffness and piezoelectric constants", "series": ["HfO2 with n Ba on cation sites and n anion vacancies, in a cell of 32 formula units, as a (001) film at +2% strain: the number n changes", "Fluorite oxides with 2 Ba on cation sites and 2 anion vacancies, in a cell of 32 formula units, as a (001) film at +2% strain: the host changes", "HfO2 with 2 X on cation sites and 2 anion vacancies, in a cell of 32 formula units, as a (001) film at +2% strain: the element X changes", "HfO2 with 2 Ba on cation sites and 2 anion vacancies, in a cell of 32 formula units, as a (001) film: the strain changes"], "method": "Plane-wave PAW DFT in our DFT code, at 0 K, in a neutral periodic cell of 32 formula units, Hf30Ba2O62, with a smooth cutoff centred at 570 eV (510 in HSE06). Structures were searched with the learned potential PET-MAD, and relaxed on the forces of r²SCAN+rVV10. The cations are in one fixed quasi-random arrangement. Vacancies and guest anions are on the lowest sites that a search of each stress-free phase found. The search for the tetragonal phase leans against forms in which Hf and Zr lose their eighth bond, so such a form can lie lower. The film is a bulk cell with no surfaces, whose plane is held at this strain from the same composition's stress-free polar phase (positive is tensile). It can stretch and shear out of that plane. The other phases are clamped to that plane, each in the lowest of the orientations that fit it best. One that wasn't found may last in an orientation that fits less well. Values in r²SCAN, PBEsol and LDA are each relaxed again in that functional, on its own lattice. Gaps are between the last filled and the first empty level on four k-points that include Γ, after a search for lower electronic states, and HSE06's are on the r²SCAN+rVV10 structures. Optical permittivities and Born charges are by perturbation theory, on k-points that our DFT code refines. The ions' harmonic response, the stiffness and the Berry phases are by finite differences on the k-point (¼, ¼, ¼).", "definitions": "Permittivities are relative and at fixed strain, stiffnesses are at fixed field, and piezoelectric constants are the proper ones. All are those of one domain, with no part from moving walls, hopping defects or a change of phase. Axes 1, 2 and 3 are x, y and z, which lie along or near each cell's a, b and c. In the polar phase a is the long axis, and c points along the polarisation as counted from the fluorite structure. The tetragonal phase has a cell like the fluorite's, and its fourfold axis is that of its largest shift, which is usually a. d33f is along the normal of the film, with the plane across it clamped. A mean is a third of the trace. Stiffnesses are the slopes of the stress in the strained state, and C13 is that of σ3. The effective polar frequency is that at which one vibration with all the Born charges' strength would give the ions' part of the permittivity. The shifts are means along axis 3, for a field or a strain along it, and linearity is tested only there. Coordinations are Hoppe's effective ones.", "known_errors": ["Mean errors of r²SCAN+rVV10 against measurements at room temperature, with marks that were set beforehand: monoclinic and polar fluorites' static permittivity, 17% on 4 values (mark 25%); bulk yttria-stabilised zirconia's static permittivity, 21% on 4 values (mark 20%) and 44% on 1 change with doping, which misses; doped tetragonal and cubic films' static permittivity, 41% on 6 values (mark 25%), which misses; yttria-stabilised zirconia's optical permittivity, 9% on 1 value (mark 10%).", "For HfO2 and its alloys alone, the sizes were off by these amounts: static permittivity −31 to +145% (8 values).", "For ZrO2 and its alloys alone, the sizes were off by these amounts: static permittivity −11 to +27% (6 values); optical permittivity +9% (1 value).", "Laboratories differ by up to about half on these permittivities. Stiffnesses, piezoelectric constants, strained films and uncompensated vacancies weren't checked against measurements.", "Against denser k-meshes, in one or two doped cells, the semilocal permittivities, stiffnesses and e33 moved by 0.2% at most, and the shears' e by under 2%, but the one k-point splits tetragonal HfO2's two equal principal values by up to 6%.", "In 16 polar cells VASP, along our DFT code's patterns of shifts, differed on average by 2.9% in the ions' part of ε33, 3.7% in e33 and 0.6% in C33.", "In 3 doped hafnias, the standard deviation between two or three quasi-random arrangements was 0 to 2% in the monoclinic phase's mean static permittivity, 1 to 5% in the polar one's, 18 to 39% in the tetragonal one's and 7 to 43% in e33.", "In 5 doped zirconias, the standard deviation between two or three quasi-random arrangements was 0 to 1% in the monoclinic phase's mean static permittivity, 1 to 10% in the polar one's, 2 to 7% in the tetragonal one's and 3 to 32% in e33."], "doubts": ["Some of these results are doubtful; see the notes after them."], "phases": {"polar orthorhombic (Pca2₁)": {"mean_static_permittivity": {"r²SCAN+rVV10": 24.4, "r²SCAN": 26.1, "PBEsol": 26.5, "LDA": 24.1}, "static_permittivity_normal_to_the_film": {"r²SCAN+rVV10": 25.5, "r²SCAN": 27.5, "PBEsol": 27.1, "LDA": 24.6}, "static_permittivity_11_22_33": {"r²SCAN+rVV10": [22.2, 25.5, 25.5], "r²SCAN": [23.2, 27.6, 27.5], "PBEsol": [24.4, 27.9, 27.1], "LDA": [22.2, 25.4, 24.6]}, "mean_optical_permittivity": {"r²SCAN+rVV10": 4.66, "r²SCAN": 4.61, "PBEsol": 5.05, "LDA": 5.09}, "e33_C_per_m2": {"r²SCAN+rVV10": -2.12, "r²SCAN": -2.21, "PBEsol": -2.14, "LDA": -2.1}, "e31_C_per_m2": {"r²SCAN+rVV10": -3.05, "r²SCAN": -3.87, "PBEsol": -3.06, "LDA": -2.3}, "e32_C_per_m2": {"r²SCAN+rVV10": -2.31, "r²SCAN": -2.64, "PBEsol": -2.37, "LDA": -2.03}, "e15_C_per_m2": {"r²SCAN+rVV10": -0.81, "r²SCAN": -1.03, "PBEsol": -0.91, "LDA": -0.58}, "e24_C_per_m2": {"r²SCAN+rVV10": 0.16, "r²SCAN": -0.03, "PBEsol": 0.15, "LDA": 0.32}, "d33f_pm_per_V": {"r²SCAN+rVV10": -6.81, "r²SCAN": -7.42, "PBEsol": -7.43, "LDA": -6.7}, "C11_C22_C33_GPa": {"r²SCAN+rVV10": [232, 310, 319], "r²SCAN": [156, 293, 313], "PBEsol": [219, 293, 302], "LDA": [289, 321, 318]}, "C23_C13_C12_GPa": {"r²SCAN+rVV10": [89, 61, 57], "r²SCAN": [80, 35, 25], "PBEsol": [83, 60, 54], "LDA": [97, 86, 87]}, "C44_C55_C66_GPa": {"r²SCAN+rVV10": [83, 61, 86], "r²SCAN": [76, 45, 72], "PBEsol": [76, 53, 77], "LDA": [85, 71, 94]}, "gap_eV": {"r²SCAN+rVV10": 4.27, "r²SCAN": 4.3, "PBEsol": 3.72, "LDA": 3.69, "HSE06": 5.34}, "lattice_constants_A": {"r²SCAN+rVV10": [5.384, 5.114, 5.047], "r²SCAN": [5.401, 5.13, 5.071], "PBEsol": [5.379, 5.117, 5.045], "LDA": [5.33, 5.072, 4.991]}, "what_explains_them_in_r²SCAN+rVV10": {"volume_per_cation_site_A3": 34.74, "density_g_per_cm3": 9.891, "by_element": {"Ba": {"coordination": 6.9, "bond_A": 2.621, "bader_charge_e": 1.54, "mean_born_charge_e": 2.83, "shift_against_O_pm_per_MV_per_cm": 0.51, "shift_against_O_pm_per_percent_of_strain": -2.08}, "Hf": {"coordination": 6.4, "bond_A": 2.133, "bader_charge_e": 2.72, "mean_born_charge_e": 5.15, "shift_against_O_pm_per_MV_per_cm": 0.94, "shift_against_O_pm_per_percent_of_strain": -1.42}, "O": {"coordination": 3.2, "bond_A": 2.135, "bader_charge_e": -1.37, "mean_born_charge_e": -2.59}}, "mean_stress_in_the_plane_GPa": 7.3, "anions'_mean_polar_shift_A": 0.266, "vacancies'_and_guest_anions'_sites": [{"what": "anion vacancy", "bonded_sites": ["Ba", "Hf", "Hf"], "nearest_dopant_A": 2.1, "nearest_vacancy_A": 7.0}, {"what": "anion vacancy", "bonded_sites": ["Ba", "Hf", "Hf"], "nearest_dopant_A": 2.1, "nearest_vacancy_A": 7.0}], "effective_polar_frequency_per_cm": 271, "ions'_part_of_the_permittivity_33": {"linear": 21.0, "between fields of ±1 MV/cm": 21.0}, "with_the_ions_clamped": {"e33_C_per_m2": 0.5, "C33_GPa": 406}, "ions'_part_of_e33_C_per_m2": {"linear": -2.61, "between strains of ±0.5%": -2.62}}}, "tetragonal (P4₂/nmc)": {"orientation": "It has its fourfold axis in the film's plane.", "mean_static_permittivity": {"r²SCAN+rVV10": 27.6, "r²SCAN": 28.6, "PBEsol": 29.4, "LDA": 27.6}, "static_permittivity_normal_to_the_film": {"r²SCAN+rVV10": 31.9, "r²SCAN": 33.8, "PBEsol": 34.4, "LDA": 31.3}, "static_permittivity's_principal_values": {"r²SCAN+rVV10": [21.6, 28.7, 32.4], "r²SCAN": [21.8, 29.3, 34.6], "PBEsol": [23.0, 30.2, 34.9], "LDA": [22.7, 28.4, 31.6]}, "mean_optical_permittivity": {"r²SCAN+rVV10": 4.62, "r²SCAN": 4.58, "PBEsol": 5.01, "LDA": 5.05}, "gap_eV": {"r²SCAN+rVV10": 4.7, "r²SCAN": 4.73, "PBEsol": 4.16, "LDA": 4.12, "HSE06": 5.84}, "lattice_constants_A": {"r²SCAN+rVV10": [5.384, 5.114, 5.05], "r²SCAN": [5.401, 5.13, 5.068], "PBEsol": [5.379, 5.117, 5.046], "LDA": [5.33, 5.072, 4.998]}, "share_of_Hf_and_Zr_with_eight_bonds_of_those_that_vacancies_allow": {"r²SCAN+rVV10": 0.27, "r²SCAN": 0.13, "PBEsol": 0.18, "LDA": 0.27}, "what_explains_them_in_r²SCAN+rVV10": {"angles_deg": [90.0, 89.8, 90.0], "volume_per_cation_site_A3": 34.76, "density_g_per_cm3": 9.885, "by_element": {"Ba": {"coordination": 7.4, "bond_A": 2.638, "bader_charge_e": 1.55, "mean_born_charge_e": 2.83, "shift_against_O_pm_per_MV_per_cm": 1.16}, "Hf": {"coordination": 6.3, "bond_A": 2.128, "bader_charge_e": 2.72, "mean_born_charge_e": 5.16, "shift_against_O_pm_per_MV_per_cm": 1.18}, "O": {"coordination": 3.1, "bond_A": 2.134, "bader_charge_e": -1.37, "mean_born_charge_e": -2.59}}, "mean_stress_in_the_plane_GPa": 5.4, "anions'_mean_tetragonal_shift_along_a_b_c_A": [0.3, 0.02, 0.05], "vacancies'_and_guest_anions'_sites": [{"what": "anion vacancy", "bonded_sites": ["Ba", "Hf", "Hf", "Hf"], "nearest_dopant_A": 2.1, "nearest_vacancy_A": 5.8}, {"what": "anion vacancy", "bonded_sites": ["Ba", "Hf", "Hf", "Hf"], "nearest_dopant_A": 2.1, "nearest_vacancy_A": 5.8}], "effective_polar_frequency_per_cm": 250, "ions'_part_of_the_permittivity_33": {"linear": 27.3, "between fields of ±1 MV/cm": 27.3}}}, "monoclinic (P2₁/c)": {"orientation": "It has its long axis (when stress-free) in the film's plane and its twofold axis in the film's plane.", "mean_static_permittivity": {"r²SCAN+rVV10": 18.6, "r²SCAN": 19.2, "PBEsol": 19.4, "LDA": 18.3}, "static_permittivity_normal_to_the_film": {"r²SCAN+rVV10": 21.6, "r²SCAN": 22.4, "PBEsol": 22.3, "LDA": 21.0}, "static_permittivity's_principal_values": {"r²SCAN+rVV10": [15.6, 18.5, 21.9], "r²SCAN": [15.9, 19.1, 22.7], "PBEsol": [16.5, 19.2, 22.5], "LDA": [15.7, 18.1, 21.1]}, "mean_optical_permittivity": {"r²SCAN+rVV10": 4.51, "r²SCAN": 4.48, "PBEsol": 4.88, "LDA": 4.91}, "gap_eV": {"r²SCAN+rVV10": 4.14, "r²SCAN": 4.16, "PBEsol": 3.6, "LDA": 3.56, "HSE06": 5.2}, "lattice_constants_A": {"r²SCAN+rVV10": [5.384, 5.114, 5.144], "r²SCAN": [5.401, 5.13, 5.159], "PBEsol": [5.379, 5.117, 5.147], "LDA": [5.33, 5.072, 5.101]}, "what_explains_them_in_r²SCAN+rVV10": {"angles_deg": [90.0, 97.6, 90.0], "volume_per_cation_site_A3": 35.1, "density_g_per_cm3": 9.789, "by_element": {"Ba": {"coordination": 6.2, "bond_A": 2.582, "bader_charge_e": 1.54, "mean_born_charge_e": 2.85, "shift_against_O_pm_per_MV_per_cm": 1.03}, "Hf": {"coordination": 6.3, "bond_A": 2.115, "bader_charge_e": 2.71, "mean_born_charge_e": 5.1, "shift_against_O_pm_per_MV_per_cm": 0.71}, "O": {"coordination": 3.2, "bond_A": 2.119, "bader_charge_e": -1.36, "mean_born_charge_e": -2.56}}, "mean_stress_in_the_plane_GPa": -0.1, "vacancies'_and_guest_anions'_sites": [{"what": "anion vacancy", "bonded_sites": ["Ba", "Hf", "Hf"], "nearest_dopant_A": 2.0, "nearest_vacancy_A": 6.2}, {"what": "anion vacancy", "bonded_sites": ["Ba", "Hf", "Hf"], "nearest_dopant_A": 2.0, "nearest_vacancy_A": 6.2}], "effective_polar_frequency_per_cm": 318, "ions'_part_of_the_permittivity_33": {"linear": 17.0, "between fields of ±1 MV/cm": 17.1}}}}, "changes": {"from": "HfO2 with Ba on 6.25% of the cation sites and compensating vacancies on 3.12% of the O sites, as a (001) film at 0% biaxial strain", "the polar phase's static permittivity normal to the film": {"r²SCAN+rVV10": 2.3, "r²SCAN": 3.4, "PBEsol": 2.8, "LDA": 1.7, "methods_agree_on_the_sign": "yes"}, "the polar phase's e33, in C/m²": {"r²SCAN+rVV10": -0.64, "r²SCAN": -0.85, "PBEsol": -0.71, "LDA": -0.49, "methods_agree_on_the_sign": "yes"}, "the polar phase's d33 with its plane clamped, in pm/V": {"r²SCAN+rVV10": -2.53, "r²SCAN": -3.48, "PBEsol": -3.09, "LDA": -2.0, "methods_agree_on_the_sign": "yes"}, "the tetragonal phase's static permittivity normal to the film, with its fourfold axis in the film's plane": {"r²SCAN+rVV10": 3.0, "r²SCAN": 3.4, "PBEsol": 3.8, "LDA": 2.5, "methods_agree_on_the_sign": "yes", "note": "In at least one method the other case's tetragonal cell is far from its pure phase."}}, "r²SCAN+rVV10_structure_of_the_polar_phase": {"cell_A": [[10.767, 0.0, 0.0], [0.0, 10.227, 0.0], [0.007, -0.017, 10.095]], "fractional_positions": {"Ba": "0.0104 0.0302 0.0136; 0.7419 0.5258 0.7647", "Hf": "0.9818 0.9889 0.4998; 0.0197 0.7562 0.7520; 0.0220 0.7489 0.2456; 0.9885 0.4810 0.9968; 0.9781 0.4958 0.5028; 0.0091 0.2595 0.7421; 0.0094 0.2698 0.2731; 0.7714 0.9840 0.7432; 0.7638 0.9962 0.2551; 0.7467 0.7669 0.0226; 0.7337 0.7612 0.4914; 0.7673 0.4898 0.2469; 0.7281 0.2494 0.9942; 0.7293 0.2564 0.5032; 0.4884 0.9826 0.9954; 0.4792 0.9909 0.4957; 0.5001 0.7646 0.7383; 0.5163 0.7531 0.2478; 0.4899 0.4898 0.0037; 0.4846 0.4852 0.5011; 0.5118 0.2499 0.7454; 0.5169 0.2544 0.2494; 0.2586 0.9880 0.7531; 0.2662 0.9875 0.2516; 0.2400 0.7496 0.9973; 0.2302 0.7548 0.4987; 0.2623 0.4864 0.7412; 0.2685 0.4879 0.2491; 0.2536 0.2631 0.9881; 0.2323 0.2522 0.4971", "O": "0.8500 0.8337 0.8660; 0.8885 0.8509 0.6232; 0.8609 0.8627 0.3782; 0.8818 0.8420 0.1363; 0.9597 0.5884 0.8287; 0.8249 0.6007 0.5427; 0.9367 0.5834 0.3114; 0.8159 0.5821 0.0575; 0.8795 0.3264 0.8886; 0.8851 0.3543 0.6213; 0.8609 0.3559 0.3791; 0.8939 0.3548 0.1347; 0.9301 0.0837 0.7789; 0.8087 0.0819 0.5551; 0.9351 0.0912 0.3106; 0.7965 0.0935 0.0822; 0.6095 0.8591 0.8802; 0.6322 0.8853 0.6282; 0.6068 0.8885 0.3764; 0.6364 0.8946 0.1303; 0.5745 0.6497 0.5787; 0.6854 0.6605 0.3128; 0.5769 0.6524 0.0734; 0.5975 0.3646 0.8859; 0.6191 0.3771 0.6196; 0.6149 0.3939 0.3727; 0.6406 0.3854 0.1260; 0.6749 0.1380 0.8248; 0.5650 0.1463 0.5733; 0.6762 0.1575 0.3263; 0.5531 0.1507 0.0759; 0.3644 0.8560 0.8724; 0.3784 0.8594 0.6214; 0.3607 0.8520 0.3733; 0.3952 0.8571 0.1219; 0.4673 0.5927 0.8263; 0.3256 0.5941 0.5751; 0.4332 0.5863 0.3198; 0.3232 0.5842 0.0726; 0.3651 0.3655 0.8682; 0.3806 0.3515 0.6217; 0.3625 0.3544 0.3725; 0.3899 0.3534 0.1223; 0.4224 0.0914 0.8283; 0.3131 0.0908 0.5749; 0.4277 0.0908 0.3237; 0.2936 0.0866 0.0714; 0.1256 0.8755 0.8715; 0.1340 0.8939 0.6228; 0.1093 0.8858 0.3765; 0.1541 0.8657 0.1367; 0.2004 0.6522 0.8195; 0.0736 0.6534 0.5763; 0.1858 0.6492 0.3277; 0.0790 0.6377 0.0781; 0.1228 0.3885 0.8766; 0.1362 0.3878 0.6258; 0.1154 0.3970 0.3788; 0.1369 0.3505 0.1256; 0.1721 0.1505 0.8322; 0.0641 0.1618 0.5575; 0.1770 0.1527 0.3179"}}, "notes_on_the_results": {"doubts": ["In every method the tetragonal cell has distorted with the cell's own period, and only 13 to 27% of the Hf and Zr that could have eight bonds keep them. That can halve its permittivity.", "In r²SCAN+rVV10 the monoclinic cell lies 25% of the way from the pure phase to the tetragonal phase, so its permittivity can be far from an undistorted one's."]}, "run_times": ["one phase's search with PET-MAD, and its r²SCAN+rVV10 relaxations in our DFT code, 3 runs (94 atoms): 995 to 1,939 s each on 4 vCPUs (AMD EPYC).", "one phase's search with PET-MAD, and its r²SCAN+rVV10 relaxations in our DFT code, 3 runs (94 atoms): 2,187 to 3,590 s each on 8 vCPUs (AMD EPYC).", "one phase's r²SCAN+rVV10 relaxations in our DFT code as a clamped film, with starts and steps from PET-MAD, 3 runs (94 atoms): 159 to 497 s each on 8 vCPUs (AMD EPYC, Intel Xeon).", "r²SCAN+rVV10 relaxations and responses to fields and strains, for 3 phases, in our DFT code (94 atoms): 4,116 s on 16 vCPUs (AMD EPYC).", "the phases relaxed again in r²SCAN, in our DFT code, with steps from PET-MAD (94 atoms): 319 s on 8 vCPUs (AMD EPYC).", "r²SCAN relaxations and responses to fields and strains, for 3 phases, in our DFT code (94 atoms): 1,559 s on 16 vCPUs (AMD EPYC).", "the phases relaxed again in PBEsol, in our DFT code, with steps from PET-MAD (94 atoms): 303 s on 8 vCPUs (Intel Xeon).", "PBEsol relaxations and responses to fields and strains, for 3 phases, in our DFT code (94 atoms): 1,508 s on 16 vCPUs (AMD EPYC).", "the phases relaxed again in LDA, in our DFT code, with steps from PET-MAD (94 atoms): 368 s on 8 vCPUs (Intel Xeon).", "LDA relaxations and responses to fields and strains, for 3 phases, in our DFT code (94 atoms): 1,064 s on 16 vCPUs (AMD EPYC).", "HSE06 single points in our DFT code, with a search for lower electronic states (94 atoms): 31 s on one H100."]}